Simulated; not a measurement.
{"formula": "Y2ThSi4", "space_group": "Immm", "property": "Bader charges", "method": {"name": "r²SCAN, with Bader's analysis of the density", "program": "our DFT code", "known_error": "In our tests on over 100 crystals, our DFT code's and VASP's mean charges of an element differed by 0.01 e in the median, and by about 0.3 e at most, in perchlorates, where our DFT code's match a calculation with all the electrons."}, "notes": ["Sites are numbered by element in the order of the structure's list, and are given only where an element's atoms differ by 0.05 e or more.", "A Bader charge is not an oxidation state: in a salt it's usually smaller, and in an alloy it also counts how the atoms share the space.", "Our own script averages the atoms' charges, and gives any maximum of the density on a bond between two like atoms of a non-metal or metalloid to those atoms.", "Electrons between the atoms, as in an electride, count as an atom's unless the density has a maximum there.", "The values leave out spin–orbit coupling."], "structure": {"cell": {"a": 3.939, "b": 4.294, "c": 17.499}, "sites": [["Y", "4i", 0, 0, 0.1824], ["Th", "2b", 0, 0.5, 0.5], ["Si", "4i", 0, 0, 0.3509], ["Si", "4j", 0.5, 0, 0.4335]], "relaxed_in": "r²SCAN", "starting_structure": "a calculated one from the Alexandria database"}, "values": {"mean_charges_e": {"Y": 1.52, "Th": 1.58, "Si": -1.16}, "charges_of_unlike_sites_e": {"Si1": -1.31, "Si2": -1.0}, "mean_basin_volumes_Å3": {"Y": 16.6, "Th": 23.1, "Si": 22.9}}, "ground_state": {"method": "r²SCAN", "program": "our DFT code", "energy_above_hull_meV_per_atom": 0, "magnetic_order": "none"}, "run_times": {"this_property": ["Our DFT code, r²SCAN single point with Bader charges (7 atoms, 640 k-points): 27 s on 4 vCPUs (Intel Xeon)."]}}